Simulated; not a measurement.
{"series": "Permittivity and gap: perovskite BaMO₃ with 2 Al for M and 1 O vacancy in 8 formula units, in the lowest arrangement found, stress-free", "what_changes": "M", "about": "These values are gathered from the members' own records, and the series may have further members that aren't given here. A pair of members is compared in the methods that have both. The methods disagree on it if two put it in opposite orders, each by more than any stated margin, and it's otherwise too close to tell if one is within that margin. Signs are counted likewise. A percentage is null where the mean size is within the margin. Agreement between methods doesn't show that they're right.", "quantities": [{"quantity": "1000 over the mean static permittivity", "methods_and_checks": [{"for": ["Ti"], "about": "DFT in VASP at 0 K, in small ordered cells, from structures that the learned potential PET-MAD proposed. Each functional has its own relaxations. A ferroelectric cell's permittivity is that of one frozen domain. So a dopant or strain that makes it more polar can lower it here, and yet raise it at room temperature, by bringing the Curie point nearer. No such permittivity has a check against measurements. Of the checks against measurements that bear on such cells, r²SCAN+rVV10 passed 2 and missed 3, as the members' records say. It missed the check of changes with doping and alloying. A doped cell is one arrangement in one shape of cell, either of which can decide the sign of a change."}, {"for": ["Zr"], "about": "DFT in VASP at 0 K, in small ordered cells, from structures that the learned potential PET-MAD proposed. Each functional has its own relaxations. A ferroelectric cell's permittivity is that of one frozen domain. So a dopant or strain that makes it more polar can lower it here, and yet raise it at room temperature, by bringing the Curie point nearer. No such permittivity has a check against measurements. Of the checks against measurements that bear on such cells, r²SCAN+rVV10 passed 2 and missed 1, as the members' records say. It missed the check of changes with doping and alloying. A doped cell is one arrangement in one shape of cell, either of which can decide the sign of a change."}], "members": [{"member": "Ti", "note": "As the cell repeats, its added Al atoms form endless rows of sites under 4 Å apart. By formal charges, its ions' shifts give a polarisation in µC/cm² of 16.3 in r²SCAN+rVV10, 15.7 in PBEsol and 12.4 in the LDA. Its own record lists a doubt.", "r²SCAN+rVV10": 9.9, "PBEsol": 10.3, "LDA": 13.7}, {"member": "Zr", "note": "As the cell repeats, its added Al atoms form endless rows of sites under 4 Å apart. Its own record lists a doubt.", "r²SCAN+rVV10": 25.9, "PBEsol": 23.4, "LDA": 26.0}], "agreement": {"margin": 0.4, "all methods": {"on_each_member's_sign": {"agree": 2, "disagree": 0}, "on_each_pair's_order": {"agree": 1, "disagree": 0}}, "PBEsol against r²SCAN+rVV10": {"on_each_member's_sign": {"agree": 2, "disagree": 0}, "on_each_pair's_order": {"agree": 1, "disagree": 0}, "mean_difference": -1.05, "mean_absolute_difference_as_percent_of_the_mean_size": 8.1, "mean_absolute_difference_in_changes_between_members_as_percent_of_their_mean_size": 18.1}, "LDA against r²SCAN+rVV10": {"on_each_member's_sign": {"agree": 2, "disagree": 0}, "on_each_pair's_order": {"agree": 1, "disagree": 0}, "mean_difference": 1.95, "mean_absolute_difference_as_percent_of_the_mean_size": 10.9, "mean_absolute_difference_in_changes_between_members_as_percent_of_their_mean_size": 23.1}}}, {"quantity": "the permittivity between fields of ±1 MV/cm along the most polarisable axis", "methods_and_checks": [{"for": ["Ti"], "about": "DFT in VASP at 0 K, in small ordered cells, from structures that the learned potential PET-MAD proposed. Each functional has its own relaxations. Of the checks against measurements that bear on such cells, r²SCAN+rVV10 passed none and missed 1, as the members' records say. A doped cell is one arrangement in one shape of cell, either of which can decide the sign of a change."}, {"for": ["Zr"], "about": "DFT in VASP at 0 K, in small ordered cells, from structures that the learned potential PET-MAD proposed. Each functional has its own relaxations. For such cells it has no check against measurements. A doped cell is one arrangement in one shape of cell, either of which can decide the sign of a change."}], "members": [{"member": "Ti", "note": "As the cell repeats, its added Al atoms form endless rows of sites under 4 Å apart. Its own record lists a doubt.", "r²SCAN+rVV10": 95.9, "PBEsol": 95.5, "LDA": 80.7}, {"member": "Zr", "note": "As the cell repeats, its added Al atoms form endless rows of sites under 4 Å apart. Its own record lists a doubt.", "r²SCAN+rVV10": 43.5, "PBEsol": 52.2, "LDA": 48.5}], "agreement": {"margin": 2.4, "all methods": {"on_each_member's_sign": {"agree": 2, "disagree": 0}, "on_each_pair's_order": {"agree": 1, "disagree": 0}}, "PBEsol against r²SCAN+rVV10": {"on_each_member's_sign": {"agree": 2, "disagree": 0}, "on_each_pair's_order": {"agree": 1, "disagree": 0}, "mean_difference": 4.15, "mean_absolute_difference_as_percent_of_the_mean_size": 6.5, "mean_absolute_difference_in_changes_between_members_as_percent_of_their_mean_size": 17.4}, "LDA against r²SCAN+rVV10": {"on_each_member's_sign": {"agree": 2, "disagree": 0}, "on_each_pair's_order": {"agree": 1, "disagree": 0}, "mean_difference": -5.1, "mean_absolute_difference_as_percent_of_the_mean_size": 14.5, "mean_absolute_difference_in_changes_between_members_as_percent_of_their_mean_size": 38.5}}}, {"quantity": "the gap, in eV", "methods_and_checks": ["DFT in VASP at 0 K, in small ordered cells, from structures that the learned potential PET-MAD proposed. Each functional has its own relaxations, but for the hybrids and any G₀W₀, which are on the r²SCAN+rVV10 structures. Of the checks against measurements that bear on such cells, HSE06 passed 1 and missed none, as the members' records say. A doped cell is one arrangement in one shape of cell, either of which can decide the sign of a change."], "members": [{"member": "Ti", "note": "As the cell repeats, its added Al atoms form endless rows of sites under 4 Å apart. Its own record lists a doubt.", "r²SCAN+rVV10": 2.36, "PBEsol": 2.01, "LDA": 1.89, "HSE06": 3.51, "dielectric-dependent hybrid": 3.62}, {"member": "Zr", "note": "As the cell repeats, its added Al atoms form endless rows of sites under 4 Å apart. Its own record lists a doubt.", "r²SCAN+rVV10": 3.46, "PBEsol": 3.02, "LDA": 3.07, "HSE06": 4.49, "dielectric-dependent hybrid": 4.89}], "agreement": {"margin": 0.02, "all methods": {"on_each_member's_sign": {"agree": 2, "disagree": 0}, "on_each_pair's_order": {"agree": 1, "disagree": 0}}, "PBEsol against r²SCAN+rVV10": {"on_each_member's_sign": {"agree": 2, "disagree": 0}, "on_each_pair's_order": {"agree": 1, "disagree": 0}, "mean_difference": -0.395, "mean_absolute_difference_as_percent_of_the_mean_size": 13.6, "mean_absolute_difference_in_changes_between_members_as_percent_of_their_mean_size": 8.2}, "LDA against r²SCAN+rVV10": {"on_each_member's_sign": {"agree": 2, "disagree": 0}, "on_each_pair's_order": {"agree": 1, "disagree": 0}, "mean_difference": -0.43, "mean_absolute_difference_as_percent_of_the_mean_size": 14.8, "mean_absolute_difference_in_changes_between_members_as_percent_of_their_mean_size": 7.3}, "HSE06 against r²SCAN+rVV10": {"on_each_member's_sign": {"agree": 2, "disagree": 0}, "on_each_pair's_order": {"agree": 1, "disagree": 0}, "mean_difference": 1.09, "mean_absolute_difference_as_percent_of_the_mean_size": 37.5, "mean_absolute_difference_in_changes_between_members_as_percent_of_their_mean_size": 10.9}, "dielectric-dependent hybrid against r²SCAN+rVV10": {"on_each_member's_sign": {"agree": 2, "disagree": 0}, "on_each_pair's_order": {"agree": 1, "disagree": 0}, "mean_difference": 1.34, "mean_absolute_difference_as_percent_of_the_mean_size": 46.2, "mean_absolute_difference_in_changes_between_members_as_percent_of_their_mean_size": 15.5}}}]}